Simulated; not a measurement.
{"formula": "K2URuO6", "space_group": "Fm-3m", "property": "electric field gradients and quadrupole couplings", "method": {"name": "r²SCAN", "program": "dft", "known_error": "In our tests on 74 crystals, none a known magnet or with a U, 83 quadrupole couplings lay typically 10% from the measured ones, but small ones can be far off, and in four salts with nearly degenerate d orbitals Fe's Mössbauer splittings were mostly 1.6 to 3 times too large."}, "notes": ["The gradients are for atoms at rest. Vzz is the tensor's principal value of largest size. A coupling is the size of eQVzz/h, for the isotope's tabulated quadrupole moment Q (Stone, IAEA, INDC(NDS)-0833, 2021).", "Spin–orbit coupling is left out, which can move the gradients at and beside U. In our tests it moved some heavy elements' by next to nothing, and Bi's in Bi₂Se₃ by over half.", "The remaining notes are on the crystal's structure and ground state.", "Without a U, r²SCAN can turn an insulating oxide or halide with moments into a metal.", "The magnetic orders were compared without spin–orbit coupling, which is strong on Ru, and can change which is lowest.", "r²SCAN can give a metal moments that are too large, or that the real one lacks, and can choose the wrong order."], "caution": "Some of these results are doubtful; see the notes after them.", "values": {"sites": {"K": {"Vzz_1e21_V_per_m2": -0.13, "asymmetry": 0.0, "isotope": "39K", "quadrupole_coupling_size_MHz": 0.183, "highest_NQR_line_MHz": 0.092}, "U": {"Vzz_1e21_V_per_m2": null}, "Ru": {"Vzz_1e21_V_per_m2": 8.17, "asymmetry": 0.0, "isotope": "101Ru", "quadrupole_coupling_size_MHz": 90.8, "highest_NQR_line_MHz": 27.3}, "O": {"Vzz_1e21_V_per_m2": 6.55, "asymmetry": 0.28, "Vzz_axis": "along ⟨100⟩ (along its bonds to Ru and U)", "isotope": "17O", "quadrupole_coupling_size_MHz": 4.05, "highest_NQR_line_MHz": 1.2}}}, "structure": {"cell": {"a": 8.151}, "sites": [["K", "8c", 0.25, 0.25, 0.25], ["U", "4a", 0, 0, 0], ["Ru", "4b", 0.5, 0.5, 0.5], ["O", "24e", 0.2562, 0, 0]], "relaxed_in": "r²SCAN", "starting_structure": "a calculated one from the Alexandria database"}, "ground_state": {"method": "r²SCAN", "program": "dft", "energy_above_hull_meV_per_atom": 21, "magnetic_order": "antiferromagnetic"}, "notes_on_the_results": {"notes": ["In 10²¹ V/m², Vzz comes out as +4.7 (asymmetry 0.00) at U. That isn't given as a value, since the f shell may be partly filled, and this calculation can't be relied on for which of its orbitals are filled.", "By Löwdin's projections, O's p orbital along the axis of Vzz holds 1.49 electrons, and the two across it 1.68 each on average. These counts move charge from anions to cations, so they compare only between sites with like neighbours, and to about 0.03 electron. In our tests an imbalance of under 0.2 electron followed the gradient poorly.", "At K and Ru, a coarser mesh of k-points may change the gradient by up to a quarter, or by 0.04 × 10²¹ V/m² where it is small.", "The gradients are those of the magnetic state, whose order, uneven filling of the orbitals or slight distortion can give a site a gradient or an asymmetry that the structure's symmetry forbids. Where it makes a site's atoms differ, the largest is given. Vzz runs from +5.50 to +6.55 at O. An NQR line leaves out the hyperfine field of that order, which would split it.", "The remaining notes are on the crystal's structure and ground state.", "The Ru ions lie on a symmetry axis and, by a rough count from the net moment, may have their d level partly filled. Uniform strains that split it led to no clearly lower state, but no run started from a Jahn–Teller distortion that alternates from ion to ion. So r²SCAN could have missed a gap that needs such a distortion, or an order of the orbitals or charges.", "In its magnetic order, a distortion shifts atoms by up to 0.05 Å, which is averaged out in the structure that is given."]}, "run_times": {"this_property": ["r²SCAN single point with electric field gradients, 2 runs (20 atoms, spin-polarised): 43 s (360 k-points) and 1.8 min (720 k-points) on 16 vCPUs (Intel Xeon).", "r²SCAN single point (20 atoms, 360 k-points, spin-polarised): 59 s on 16 vCPUs (Intel Xeon).", "Together these used 55 vCPU-minutes."]}}